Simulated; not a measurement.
{"formula": "Na3MoF6", "space_group": "P2_1/c", "property": "magnetic ordering temperature, exchange couplings and magnons", "method": {"name": "r²SCAN+U (U = 2.7 eV on Mo) fit to collinear orders' energies, with a classical Monte Carlo", "program": "The DFT code and UppASD 6.0.2", "known_error": "On oxides and fluorides with a U it was mostly too low, and came within a quarter of the measured ordering temperature for 7 of 9 in our first test but only 1 of 11 in a second, where it gave 0.1 to 2 times the measured one, and it was far too high for a ferromagnetic iodide."}, "notes": ["These values belong to the calculated collinear order, which may well not be the real one, and another order would have others.", "The couplings are from the energies of collinear orders, with the relaxed crystal held. 17 runs were made, in cells of up to 40 atoms. The k-meshes have 16 to 36 points.", "The Curie–Weiss temperature is much rougher than an ordering temperature, and can have the wrong sign where couplings compete.", "A coupling's neighbours are the number of such pairs that an atom of its first site has, on average.", "With the same couplings, quantum spins S would have mean-field and Curie–Weiss temperatures (S + 1)/S times as large as these classical ones.", "With a U the couplings and magnons may still be too strong. Classical spins order too low, which can hide that in the temperature.", "The remaining notes are on the crystal's structure and ground state.", "The gap in r²SCAN+U may be too narrow, but a U on Mo or W can also open a gap in a crystal that is really a metal.", "r²SCAN+U can choose the wrong magnetic order, or give one to a crystal that really has none."], "caution": "The crystal's structure or ground state is in some doubt; see the notes after the results.", "structure": {"cell": {"a": 5.575, "b": 5.822, "c": 9.706, "beta": 123.6}, "sites": [["Na", "2a", 0, 0, 0], ["Na", "4e", 0.2198, 0.061, 0.7396], ["Mo", "2d", 0.5, 0, 0.5], ["F", "4e", 0.1386, 0.1807, 0.4422], ["F", "4e", 0.2421, 0.7101, 0.4181], ["F", "4e", 0.3978, 0.0721, 0.2645]], "relaxed_in": "r²SCAN+U (U = 2.7 eV on Mo)", "starting_structure": "a calculated one from the Alexandria database"}, "values": {"curie_temperature_K": 0.69, "mean_field_temperature_K": 0.88, "curie_weiss_temperature_K": 0.88, "model_keeps_the_order": true, "magnon_bandwidth_meV": 0.22, "spin_wave_stiffness_meV_Å2": 0.8, "exchange_stiffness_pJ_per_m": 0.01, "mean_spins_with_what_they_induce_μB": {"Mo": 3.0}, "chief_couplings": [{"pair": "Mo–Mo", "distance_Å": 5.58, "neighbours": 2, "J_meV": 0.02}, {"pair": "Mo–Mo", "distance_Å": 5.66, "neighbours": 4, "J_meV": 0.01}, {"pair": "Mo–Mo", "distance_Å": 5.76, "neighbours": 4, "J_meV": 0.02}, {"pair": "Mo–Mo", "distance_Å": 5.82, "neighbours": 2, "J_meV": 0.03}, {"pair": "Mo–Mo", "distance_Å": 8.06, "neighbours": 2, "J_meV": 0.0}, {"pair": "Mo–Mo", "distance_Å": 8.09, "neighbours": 2, "J_meV": 0.0}]}, "ground_state": {"method": "r²SCAN+U", "program": "dft", "energy_above_hull_meV_per_atom": 0, "magnetic_order": "ferromagnetic", "kind_of_order_is_decided_in_this_method": false}, "notes_on_the_results": {"notes": ["They are fitted to E = −Σ J e·e over pairs of unit vectors, so a positive J favours parallel spins. There are 6 couplings, out to 8.1 Å, which take in those of longer bonds. The fit has no separate term for one bond within that reach, at 8.06 Å, so its coupling is either missing or taken in by others. The fit misses the energies by 0.00 meV per spin, where those energies span 0.16 meV per spin.", "All of one atom's couplings add up to: Mo +0.23 meV.", "In the model this order is stable against every small turn, so no spiral, canting or other order lies lower.", "The magnons are from linear spin-wave theory without anisotropy. Their stiffness is the geometric mean of three principal values that run from 0.53 to 1.0 meV Å².", "The remaining notes are on the crystal's structure and ground state.", "Learned potentials relaxed some other structures of this formula and put them higher, and DFT didn't calculate them, so one may still be lower.", "The magnetic order is undecided, since the lowest states are too close to rank with confidence.", "The gap depends on the order: in r²SCAN+U and on the same k-points, another state, with opposed spins and no net moment, has a gap that is 0.15 eV wider."]}, "run_times": {"this_property": ["r²SCAN+U single point, 16 runs (spin-polarised): from 6 s (40 atoms, 18 k-points) to 27 s (40 atoms, 16 k-points) on 16 vCPUs, summing to 3.6 min.", "r²SCAN+U single point (20 atoms, 36 k-points, spin-polarised): 29 s on 4 vCPUs (Intel Xeon).", "UppASD, classical Heisenberg Monte Carlo temperature scan with the model's ground state and spin waves (2 spins and 16 couplings per cell, supercells of some thousands of spins): 22 s on 16 vCPUs (AMD EPYC).", "Together these used 66 vCPU-minutes."]}}